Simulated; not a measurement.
{"formula": "Sr4Ti3TaO12", "space_group": "Im-3m", "property": "Bader charges", "method": {"name": "r²SCAN+U (U = 1.4 eV on Ti), with Bader's analysis of the density", "program": "our DFT code", "known_error": "In our tests on over 100 crystals, our DFT code's and VASP's mean charges of an element differed by 0.01 e in the median, and by about 0.3 e at most, in perchlorates, where our DFT code's match a calculation with all the electrons."}, "notes": ["A Bader charge is not an oxidation state: in a salt it's usually smaller, and in an alloy it also counts how the atoms share the space.", "Our own script averages the atoms' charges, and gives any maximum of the density on a bond between two like atoms of a non-metal or metalloid to those atoms.", "Electrons between the atoms, as in an electride, count as an atom's unless the density has a maximum there.", "The values leave out spin–orbit coupling.", "The remaining notes are on the crystal's structure and ground state.", "r²SCAN+U can choose the wrong magnetic order, or give one to a crystal that really has none."], "caution": "The crystal's structure or ground state is in some doubt; see the notes after the results.", "structure": {"cell": {"a": 7.894}, "sites": [["Sr", "8c", 0.25, 0.25, 0.25], ["Ti", "6b", 0, 0.5, 0.5], ["Ta", "2a", 0, 0, 0], ["O", "12d", 0.25, 0, 0.5], ["O", "12e", 0.2496, 0, 0]], "relaxed_in": "r²SCAN+U (U = 1.4 eV on Ti)", "starting_structure": "a guess, made by putting other elements into another crystal's structure, and relaxing or resizing it with learned potentials"}, "values": {"mean_charges_e": {"Sr": 1.63, "Ti": 2.3, "Ta": 2.92, "O": -1.36}, "mean_basin_volumes_Å3": {"Sr": 15.8, "Ti": 6.9, "Ta": 8.7, "O": 12.8}}, "ground_state": {"method": "r²SCAN+U", "program": "our DFT code", "energy_above_hull_meV_per_atom": 3, "magnetic_order": "ferromagnetic"}, "notes_on_the_results": {"notes": ["The remaining notes are on the crystal's structure and ground state.", "The ground state's Fermi level lies about 0.6 eV above a gap of about 2.5 eV, with 1 electron between them for every 20 atoms.", "The crystal comes out as a metal with its U, which suits insulators: a U favours moments, and an order of charges or orbitals that would open a gap can be missed."]}, "run_times": {"this_property": ["Our DFT code, r²SCAN+U single point with Bader charges (20 atoms, 8×8×8 k-mesh, spin-polarised): 23 s on 16 vCPUs (AMD EPYC)."]}}